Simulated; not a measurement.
{"formula": "GaPOS3", "space_group": "P1", "property": "refractive index and optical absorption", "method": {"name": "r²SCAN by independent particles, moved to HSE06's gap, without excitons, local fields, phonons or spin–orbit coupling", "program": "dft", "known_error": "In our tests on 54 crystals with direct gaps over 1.2 eV, it missed the refractive index measured below the gap by 3% on average, while Abbe numbers were about a quarter too high, and absorption near the edge was often only half the measured."}, "notes": ["Local fields, which are strong in a molecule or a molecular ion, would lower the index most along its bonds, and can halve the birefringence.", "Coordinates of k are in the reciprocal axes of the conventional cell.", "The remaining notes are on the crystal's structure and ground state.", "The gap in r²SCAN is typically 20 to 30% too narrow, by our tests."], "structure": {"cell": {"a": 5.267, "b": 5.681, "c": 5.624, "alpha": 119.63, "beta": 115.01, "gamma": 91.4}, "sites": [["Ga", "1a", 0, 0, 0], ["P", "1a", 0.7671, 0.2409, 0.4839], ["O", "1a", 0.8597, 0.0136, 0.2656], ["S", "1a", 0.1234, 0.5986, 0.7836], ["S", "1a", 0.4222, 0.3528, 0.2632], ["S", "1a", 0.6344, 0.1056, 0.7001]], "relaxed_in": "r²SCAN", "starting_structure": "a calculated one from the Open Quantum Materials Database"}, "values": {"refractive_index_at_long_wavelengths": 2.13, "electronic_permittivity": 4.56, "refractive_index_at_589_nm": 2.21, "refractive_index_at_589_nm_by_polarisation": {"at 39° from c": 2.04, "at 39° from b": 2.27, "at 52° from b": 2.31}, "birefringence_at_long_wavelengths": 0.239, "birefringence_at_589_nm": 0.276, "abbe_number": 21, "onset_of_direct_absorption_at_1_per_μm_eV": 4.32, "onset_above_band_gap_eV": 0.18, "onset_of_direct_absorption_at_10_per_μm_eV": 4.44, "direct_absorption_at_589_nm_per_μm": 0, "efficiency_of_an_ideal_solar_cell_0.5_μm_thick_by_direct_absorption_percent": 0.0}, "ground_state": {"method": "r²SCAN", "program": "dft", "energy_above_hull_meV_per_atom": 61, "magnetic_order": "none"}, "notes_on_the_results": {"notes": ["Every transition is moved up by 0.78 eV, which makes the least direct gap 4.21 eV, as in HSE06. The band gap in HSE06 is 4.14 eV, and without phonons nothing is absorbed between the two.", "The transition across r²SCAN's least direct gap, at a point near k = (0.08, −0.24, 0.58), is weak: its Kane energy 2|p|²/m is 0.17 eV, as a mean over polarisations. The first transition at that point whose mean Kane energy is 1 eV or more lies 1.19 eV higher.", "Some polarisation reaches 1 per μm at 4.26 eV, and at 4.36 eV all of them do, a spread of 0.10 eV. The first polarisation lies at 42° from c and the last at 51° from b, 82° apart.", "Up to 11 eV, the mean ε₂, smoothed by 0.1 eV, has peaks of 7.4 at 6.8 eV and 5.5 at 10.1 eV.", "The onsets share the error of HSE06's gap. In our tests on crystals other than halides to which it gave 4 to 6 eV, HSE06 missed 14 measured band gaps by 0.4 eV on average, nearly always too narrow, and 28 edges of absorption by as much, either way."]}, "run_times": {"this_property": ["HSE06 single point with band energies (6 atoms, 48 k-points, bands at 10 k-points): 11 s on 16 vCPUs (AMD EPYC).", "r²SCAN single point with independent-particle optics (6 atoms, 150 k-points, 46 bands, k·p interpolation between the k-points): 35 s on 4 vCPUs (AMD EPYC).", "r²SCAN single point with independent-particle optics (6 atoms, 150 k-points, 1 k-point for the optics, 12 empty bands): 22 s on 4 vCPUs (AMD EPYC).", "Together these used 6.7 vCPU-minutes."]}}